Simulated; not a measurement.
{"series": "Capture at the levels of Sc_C in diamond", "what_changes": "the charge", "about": "These values are gathered from the members' own records, and the series may have further members that aren't given here. A pair of members is compared in the methods that have both. The methods disagree on it if two put it in opposite orders, each by more than any stated margin, and it's otherwise too close to tell if one is within that margin. Signs are counted likewise. A percentage is null where the mean size is within the margin. Agreement between methods doesn't show that they're right.", "quantities": [{"quantity": "the level above the valence band, in eV", "methods_and_checks": ["DFT, in supercells of 120 to 224 sites, with the screened hybrid HSE06, r²SCAN with 1/ε∞ of exact exchange (DD-r²SCAN), the middle-range hybrid HISS and plain r²SCAN. Each has its own band edges and its own curves, along the line between the two charges' minima. A small v is a vacancy. HSE06's levels passed their lab check, missing 55 measured ones, mostly in Si, Ge and GaN, by 0.13 eV on average (10% of the gap), while HISS's and r²SCAN's failed it. HSE06's differences within a host missed by 0.14 eV, nearly their own mean size, its only three in oxides were about 0.4 eV too shallow, and no gate oxide or silicon nitride was checked."], "members": [{"member": "(+1/0)", "note": "Its own record has further notes.", "HSE06": 0.79, "DD-r²SCAN": 0.98, "HISS": 1.17}, {"member": "(0/-1)", "note": "Its own record has further notes.", "HSE06": 2.02, "DD-r²SCAN": 2.16, "HISS": 2.31}], "agreement": {"margin": 0.03, "all methods": {"on_each_member's_sign": {"agree": 2, "disagree": 0}, "on_each_pair's_order": {"agree": 1, "disagree": 0}}, "DD-r²SCAN against HSE06": {"on_each_member's_sign": {"agree": 2, "disagree": 0}, "on_each_pair's_order": {"agree": 1, "disagree": 0}, "mean_difference": 0.165, "mean_absolute_difference_as_percent_of_the_mean_size": 11.7, "mean_absolute_difference_in_changes_between_members_as_percent_of_their_mean_size": 4.1}, "HISS against HSE06": {"on_each_member's_sign": {"agree": 2, "disagree": 0}, "on_each_pair's_order": {"agree": 1, "disagree": 0}, "mean_difference": 0.335, "mean_absolute_difference_as_percent_of_the_mean_size": 23.8, "mean_absolute_difference_in_changes_between_members_as_percent_of_their_mean_size": 7.3}}}, {"quantity": "the mean of the two charges' relaxation energies, in eV", "methods_and_checks": ["DFT, in supercells of 120 to 224 sites, with the screened hybrid HSE06, r²SCAN with 1/ε∞ of exact exchange (DD-r²SCAN), the middle-range hybrid HISS and plain r²SCAN. Each has its own band edges and its own curves, along the line between the two charges' minima. A small v is a vacancy. These missed their lab check: 20 in HSE06, mostly in GaN, were too large by 0.17 eV on average (53% of their mean), as an offset and not a factor, though changes within a host were good to 28%."], "members": [{"member": "(+1/0)", "note": "Its own record has further notes.", "HSE06": 0.13, "DD-r²SCAN": 0.13, "HISS": 0.26}, {"member": "(0/-1)", "note": "Its own record has further notes.", "HSE06": 0.46, "DD-r²SCAN": 0.49, "HISS": 0.39}], "agreement": {"margin": 0.03, "all methods": {"on_each_member's_sign": {"agree": 2, "disagree": 0}, "on_each_pair's_order": {"agree": 1, "disagree": 0}}, "DD-r²SCAN against HSE06": {"on_each_member's_sign": {"agree": 2, "disagree": 0}, "on_each_pair's_order": {"agree": 1, "disagree": 0}, "mean_difference": 0.015, "mean_absolute_difference_as_percent_of_the_mean_size": 5.1, "mean_absolute_difference_in_changes_between_members_as_percent_of_their_mean_size": 9.1}, "HISS against HSE06": {"on_each_member's_sign": {"agree": 2, "disagree": 0}, "on_each_pair's_order": {"agree": 1, "disagree": 0}, "mean_difference": 0.03, "mean_absolute_difference_as_percent_of_the_mean_size": 33.9, "mean_absolute_difference_in_changes_between_members_as_percent_of_their_mean_size": 60.6}}}]}